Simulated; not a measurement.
{"material": "amorphous SiO₂/largely crystalline HfO₂ with an oxide layer of 50% Ca and 50% U", "family": "dipole layers between amorphous silica and largely crystalline hafnia", "design": {"dopant": "U", "codopant": "Ca", "share": 50}, "added_cations_1e14_per_cm2": {"Ca": 3.63, "U": 3.63}, "method": "Learned potentials made this structure. NEP89 quenched the two films, and PET-MAD relaxed them, and then, with every mass set to 25 u, melted the middle of the stack at 5000 K, held it at 3200 K for 4.5 ps, cooled it to 1400 K in 9 ps and then to 100 K, and relaxed it. r²SCAN at 500 eV (PAW, Γ point, dipole correction) then relaxed it for up to 12 steps, towards 0.12 eV/Å. Atoms tagged 0 stayed where the potentials put them, and those tagged 2 moved as one body. The undoped stacks' and crystalline oxides' values were calculated beforehand in the DFT code, with the same PAW files. A threshold shift is the vacuum step of a blank, which is the same stack with a layer of HfO₂, less this stack's.", "check_against_measurements": "This method missed its check: for six elements, differences between mean shifts were 0.32 V off, where 0.25 was allowed and predicting no change gives 0.44. That supports a large change's direction, and not its size. The other quantities are unchecked. No measured shift was compared for Ca. No measured shift was compared for U.", "limits": "There is no silicon channel, gate metal or fixed charge, and the layer was put at the interface by hand. The potentials have no explicit long-range electrostatics. PET-MAD's energies favour large dipoles more than r²SCAN's do, so it probably exaggerates differences between layers. The slab's free faces can set its gap. The melt's height is fixed by an assumed volume for each oxide, which the added thickness mostly repeats.", "note": "This is one small glass. Its step scatters from glass to glass by 0.6 to 1.2 V, depending on the layer, so only the mean of many is a prediction. A state's shares are as the DFT code divides it among the atoms, and another division would give other shares.", "zero_of_the_shifts": "The blank only adds HfO₂ to HfO₂, which should shift nothing, yet its vacuum step lies 0.26 ± 0.05 V from that of the stack with no layer, for an unknown cause. So the zero of these shifts is unsure by about that much, and those from the blank were mostly more negative than the measured ones.", "threshold_shift_of_all_cells_V": {"mean": -0.321, "standard_error": 0.074, "cells": 124, "mean_from_the_stack_with_no_layer": -0.041}, "r2SCAN": {"vacuum_step_hafnia_less_silica_eV": -0.249, "slab_gap_eV": 1.486, "highest_filled_state_shares": {"Si": 0.0, "O": 0.95, "Hf": 0.05, "Ca": 0.0, "U": 0.0}, "lowest_empty_state_shares": {"Si": 0.0, "O": 0.11, "Hf": 0.0, "Ca": 0.0, "U": 0.89}, "threshold_shift_V": -1.367, "largest_force_left_eV_per_angstrom": 0.449, "dopants": {"Ca": {"effective_coordination_number": 5.67, "oxygen_bond_angstrom": 2.404, "share_of_its_oxygens_on_Si": 0.35, "share_of_its_oxygens_on_Hf": 0.61}, "U": {"effective_coordination_number": 4.02, "oxygen_bond_angstrom": 1.983, "share_of_its_oxygens_on_Si": 0.28, "share_of_its_oxygens_on_Hf": 0.5}}, "Si_O_Si_bridges": 44, "oxygens_on_one_Si": 9, "O_O_bonds": 0}, "structure_from_the_learned_potentials": {"cell_angstrom": [10.5, 10.5, 30.0], "elements": "Si O Si O O O O O O Si O O O O Si Si O Si O Si O O O O Si O Si Si O O Si O O Si Si Si O O O Si O Si O O O Si Si Si Si O O O O O O O O O O O Si Si O O Si O O Si O O O O Hf O O O O O O O O O O O Hf Hf Hf O Hf O O O O O Hf Hf O O Hf O Hf O O O Hf O O O O Hf Hf O O Hf O O O O Hf Hf O O Hf Hf O O Hf O O Hf O O O Hf Hf O O O Hf O Hf O Hf O O O Ca O O O O O O Ca O U U Ca O O Ca U U O O O O O", "tags": "111010101100101011100001100001100000100110101101111001101110001000011100111121222112111212221112212122221211222122212111211211122111122112212222111111111111111111111111", "positions_angstrom": [[6.928, 7.257, 10.818], [10.128, 1.105, 10.396], [3.046, 9.029, 12.021], [9.895, 1.526, 6.426], [6.027, 3.442, 12.473], [2.95, 8.216, 5.704], [8.382, 5.619, 16.876], [3.954, 6.67, 9.128], [2.035, 10.445, 15.191], [2.159, 1.544, 12.265], [7.539, 0.433, 5.657], [5.524, 9.154, 5.629], [2.7, 7.373, 12.117], [8.316, 4.594, 8.069], [8.866, 0.611, 11.283], [4.426, 3.384, 8.952], [4.352, 9.694, 16.095], [7.209, 4.481, 9.242], [1.834, 2.22, 10.796], [0.412, 2.685, 6.969], [1.203, 8.597, 7.615], [1.874, 0.763, 8.593], [1.94, 2.366, 6.552], [7.162, 5.827, 10.103], [9.573, 8.318, 11.252], [10.326, 4.081, 6.404], [7.068, 9.426, 6.099], [8.041, 10.284, 8.698], [0.317, 2.795, 8.598], [5.811, 8.106, 10.049], [3.21, 9.318, 15.021], [9.375, 7.399, 7.649], [2.1, 6.208, 7.198], [9.219, 7.242, 6.032], [4.06, 9.236, 6.358], [2.875, 1.327, 7.403], [2.697, 7.777, 15.146], [3.12, 4.274, 8.623], [8.546, 5.795, 5.707], [7.572, 3.272, 11.957], [8.244, 1.781, 12.222], [1.636, 7.568, 6.425], [8.335, 3.685, 14.826], [5.764, 4.244, 8.598], [7.686, 3.356, 10.306], [4.488, 3.439, 11.94], [8.265, 1.59, 6.534], [4.38, 8.221, 9.369], [2.412, 5.8, 11.637], [4.591, 2.861, 10.438], [7.717, 0.074, 10.252], [0.289, 7.352, 5.499], [3.415, 0.221, 6.359], [8.24, 8.085, 10.364], [3.564, 9.092, 10.475], [9.588, 9.929, 8.363], [1.218, 2.077, 13.429], [3.606, 2.266, 12.68], [9.437, 9.758, 12.017], [7.849, 1.303, 8.113], [10.303, 8.498, 8.412], [2.657, 5.803, 8.673], [1.746, 5.853, 10.06], [7.112, 9.356, 7.731], [8.732, 4.411, 6.525], [4.313, 8.902, 7.909], [8.168, 8.371, 5.497], [0.914, 1.648, 9.597], [2.131, 10.4, 12.066], [0.16, 8.23, 10.001], [4.19, 2.051, 8.049], [7.878, 3.098, 6.033], [6.462, 6.652, 16.888], [0.651, 0.4, 20.895], [1.376, 5.598, 20.697], [9.955, 6.504, 14.863], [0.794, 4.129, 24.502], [2.63, 0.316, 18.37], [4.296, 4.13, 24.502], [0.796, 9.378, 24.502], [9.548, 1.72, 22.492], [3.041, 5.5, 18.585], [4.63, 2.944, 19.508], [7.796, 9.377, 24.501], [4.337, 9.396, 18.165], [2.656, 6.49, 16.778], [6.149, 4.479, 19.769], [4.297, 9.378, 24.502], [2.818, 4.362, 20.129], [6.047, 9.695, 22.682], [6.044, 1.722, 22.492], [9.547, 9.695, 22.681], [9.351, 0.963, 16.077], [1.602, 5.043, 15.884], [5.235, 2.369, 17.434], [2.545, 8.228, 24.073], [4.293, 6.938, 24.44], [0.14, 9.0, 16.418], [9.547, 2.978, 24.075], [0.95, 2.463, 16.189], [4.296, 5.563, 22.972], [7.798, 4.128, 24.503], [7.798, 6.936, 24.442], [4.298, 1.688, 24.449], [9.403, 9.369, 20.029], [2.546, 4.447, 22.684], [7.288, 2.906, 20.17], [5.664, 0.602, 18.503], [9.547, 4.442, 22.68], [6.046, 2.978, 24.075], [9.547, 8.227, 24.073], [7.947, 0.463, 20.773], [0.796, 6.936, 24.446], [4.298, 0.316, 22.976], [2.54, 6.974, 22.488], [4.498, 5.338, 20.865], [0.797, 1.687, 24.448], [7.821, 7.854, 15.653], [6.154, 1.306, 20.384], [2.39, 1.012, 20.218], [2.548, 1.725, 22.494], [7.68, 8.498, 20.596], [9.726, 7.229, 17.012], [2.546, 2.98, 24.077], [0.602, 8.382, 20.258], [8.863, 8.423, 18.299], [2.078, 7.301, 19.731], [6.048, 4.445, 22.684], [6.047, 6.971, 22.49], [6.139, 7.417, 20.465], [6.129, 6.26, 18.808], [6.37, 3.991, 17.681], [4.246, 8.231, 19.969], [7.798, 0.313, 22.975], [0.796, 5.565, 22.972], [4.609, 6.326, 16.272], [7.364, 5.658, 20.876], [7.796, 1.686, 24.444], [0.798, 0.315, 22.975], [1.64, 2.775, 19.844], [7.798, 5.562, 22.973], [9.55, 6.97, 22.49], [6.046, 8.228, 24.072], [2.547, 9.699, 22.685], [3.619, 4.457, 14.199], [3.881, 4.996, 11.717], [10.13, 5.07, 11.141], [6.732, 7.102, 12.409], [6.066, 8.485, 17.691], [3.713, 2.647, 16.277], [3.882, 9.205, 13.431], [9.682, 7.083, 12.256], [2.758, 8.173, 17.92], [7.567, 10.007, 16.81], [0.801, 6.679, 18.016], [8.272, 6.35, 14.056], [2.249, 3.384, 14.943], [4.52, 6.587, 13.933], [9.15, 3.057, 18.223], [6.844, 1.777, 16.417], [9.631, 2.243, 20.314], [0.626, 0.362, 16.789], [8.473, 3.247, 16.559], [10.026, 0.32, 18.569], [1.337, 5.013, 12.477], [8.449, 4.521, 12.488], [6.568, 5.785, 14.689], [4.28, 0.51, 20.878]]}, "structure_after_r2SCAN": {"cell_angstrom": [10.5, 10.5, 30.0], "elements": "Si O Si O O O O O O Si O O O O Si Si O Si O Si O O O O Si O Si Si O O Si O O Si Si Si O O O Si O Si O O O Si Si Si Si O O O O O O O O O O O Si Si O O Si O O Si O O O O Hf O O O O O O O O O O O Hf Hf Hf O Hf O O O O O Hf Hf O O Hf O Hf O O O Hf O O O O Hf Hf O O Hf O O O O Hf Hf O O Hf Hf O O Hf O O Hf O O O Hf Hf O O O Hf O Hf O Hf O O O Ca O O O O O O Ca O U U Ca O O Ca U U O O O O O", "tags": "111010101100101011100001100001100000100110101101111001101110001000011100111121222112111212221112212122221211222122212111211211122111122112212222111111111111111111111111", "positions_angstrom": [[6.984, 7.174, 10.816], [10.107, 1.033, 10.362], [3.096, 8.927, 11.955], [9.895, 1.526, 6.426], [6.11, 3.359, 12.377], [2.95, 8.216, 5.704], [8.776, 5.226, 16.566], [3.954, 6.67, 9.128], [2.45, 10.2, 15.08], [2.205, 1.357, 12.162], [7.539, 0.433, 5.657], [5.524, 9.154, 5.629], [2.581, 7.366, 12.031], [8.316, 4.594, 8.069], [8.881, 0.49, 11.276], [4.426, 3.384, 8.952], [4.736, 9.308, 15.965], [7.216, 4.419, 9.238], [1.794, 2.14, 10.79], [0.412, 2.685, 6.969], [1.203, 8.597, 7.615], [1.874, 0.763, 8.593], [1.94, 2.366, 6.552], [7.22, 5.726, 10.14], [9.632, 8.212, 11.226], [10.326, 4.081, 6.404], [7.068, 9.426, 6.099], [8.041, 10.284, 8.698], [0.317, 2.795, 8.598], [5.888, 8.008, 9.993], [3.582, 9.019, 14.878], [9.375, 7.399, 7.649], [2.1, 6.208, 7.198], [9.219, 7.242, 6.032], [4.06, 9.236, 6.358], [2.875, 1.327, 7.403], [3.071, 7.478, 14.99], [3.12, 4.274, 8.623], [8.546, 5.795, 5.707], [7.617, 3.14, 11.863], [8.264, 1.663, 12.199], [1.636, 7.568, 6.425], [8.714, 3.349, 14.606], [5.764, 4.244, 8.598], [7.717, 3.229, 10.217], [4.475, 3.449, 12.078], [8.265, 1.59, 6.534], [4.449, 8.189, 9.346], [2.423, 5.784, 11.578], [4.512, 2.953, 10.482], [7.709, -0.01, 10.255], [0.289, 7.352, 5.499], [3.415, 0.221, 6.359], [8.298, 7.992, 10.349], [3.669, 9.071, 10.45], [9.588, 9.929, 8.363], [1.325, 1.907, 13.398], [3.68, 1.96, 12.552], [9.469, 9.649, 12.004], [7.849, 1.303, 8.113], [10.303, 8.498, 8.412], [2.657, 5.803, 8.673], [1.711, 5.864, 10.005], [7.112, 9.356, 7.731], [8.732, 4.411, 6.525], [4.313, 8.902, 7.909], [8.168, 8.371, 5.497], [0.882, 1.606, 9.576], [2.105, 10.234, 12.026], [0.205, 8.229, 9.976], [4.19, 2.051, 8.049], [7.878, 3.098, 6.033], [6.821, 6.235, 16.666], [1.08, -0.193, 20.603], [1.828, 5.017, 20.406], [10.36, 6.19, 14.652], [1.244, 3.505, 24.209], [2.992, -0.181, 18.134], [4.746, 3.506, 24.209], [1.245, 8.754, 24.209], [9.997, 1.096, 22.2], [3.463, 5.007, 18.293], [5.055, 2.408, 19.155], [8.245, 8.753, 24.208], [4.766, 8.924, 18.035], [3.028, 6.115, 16.566], [6.583, 3.941, 19.494], [4.747, 8.754, 24.209], [3.251, 3.797, 19.778], [6.496, 9.071, 22.389], [6.494, 1.098, 22.2], [9.997, 9.071, 22.388], [9.898, 0.666, 15.884], [2.182, 4.576, 15.489], [5.751, 1.841, 17.16], [2.995, 7.604, 23.78], [4.742, 6.314, 24.147], [0.522, 8.658, 16.229], [9.996, 2.354, 23.782], [1.519, 2.098, 16.222], [4.746, 4.939, 22.679], [8.248, 3.505, 24.21], [8.248, 6.312, 24.15], [4.747, 1.064, 24.156], [9.887, 8.804, 19.88], [2.995, 3.823, 22.391], [7.71, 2.349, 19.887], [6.161, 0.092, 18.217], [9.996, 3.818, 22.387], [6.496, 2.354, 23.782], [9.996, 7.603, 23.78], [8.387, -0.111, 20.478], [1.246, 6.312, 24.153], [4.747, -0.308, 22.684], [2.99, 6.35, 22.195], [4.916, 4.738, 20.57], [1.246, 1.063, 24.155], [8.207, 7.48, 15.474], [6.621, 0.747, 20.12], [2.815, 0.486, 20.013], [2.998, 1.101, 22.201], [8.216, 7.903, 20.468], [10.142, 6.848, 16.777], [2.996, 2.356, 23.784], [1.116, 7.814, 19.994], [9.287, 7.947, 18.132], [2.654, 6.761, 19.653], [6.497, 3.822, 22.391], [6.497, 6.347, 22.197], [6.66, 6.87, 20.224], [6.552, 5.728, 18.55], [6.856, 3.474, 17.4], [4.732, 7.688, 19.812], [8.247, -0.311, 22.682], [1.245, 4.941, 22.679], [4.979, 5.93, 16.036], [7.824, 5.082, 20.576], [8.246, 1.062, 24.151], [1.247, -0.309, 22.682], [2.046, 2.217, 19.593], [8.248, 4.938, 22.68], [9.999, 6.347, 22.197], [6.496, 7.604, 23.779], [2.997, 9.075, 22.392], [4.107, 3.974, 13.719], [3.933, 5.108, 11.622], [10.245, 4.864, 10.916], [6.817, 7.0, 12.402], [6.484, 8.028, 17.535], [4.27, 2.191, 15.924], [4.077, 9.066, 13.264], [9.79, 6.925, 12.156], [3.201, 7.681, 17.824], [8.066, 9.581, 16.725], [1.209, 6.153, 17.639], [8.63, 5.992, 13.943], [2.715, 2.854, 14.776], [4.893, 6.266, 13.681], [9.603, 2.657, 17.989], [7.389, 1.303, 16.179], [10.037, 1.715, 20.046], [1.07, 0.001, 16.696], [8.924, 2.873, 16.328], [10.351, -0.167, 18.364], [1.387, 4.88, 12.34], [8.59, 4.357, 12.336], [6.92, 5.414, 14.514], [4.732, -0.086, 20.538]]}, "run_times": ["melt and quench of 2 cells with the learned potential PET-MAD, 64 runs (168 atoms): 3,967 to 7,503 s each on 4 vCPUs (AMD EPYC).", "r²SCAN relaxation, 128 runs (168 atoms): 435 to 2,648 s each on 16 vCPUs (AMD EPYC, Intel Xeon).", "HSE06 single point, 4 runs (168 atoms): 721 to 2,052 s each on 16 vCPUs (AMD EPYC, Intel Xeon)."]}